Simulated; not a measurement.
{"conductor": "TaN (WC type)", "boundary": "(11-21) twin boundary", "disorientation_deg": 79, "series": ["The resistance of grain boundaries in TaN (WC type): twins by 180° on planes through [1-100]", "The resistance of grain boundaries in TaN (WC type): twins by 180° about the boundary's normal", "The resistance of the (11-21) twin boundary in WC type conductors"], "method": "Landauer transmission at zero bias between two semi-infinite perfect crystals, from plane-wave PAW DFT in our DFT code, in r²SCAN, PBEsol, LAK (the meta-GGA of Lebeda, Aschebrock and Kümmel) and PBEsol+SOC (with spin–orbit coupling), all on one structure. The junction's potential comes from a slab of 109 atoms, with about 25 Å or more of each crystal, k-points that span 57 Å or more, Fermi–Dirac occupations at 300 K and no search for lower electronic states. Each crystal's potential comes from a bulk run of its own. The plane waves fade out smoothly around 510 eV in r²SCAN, 480 eV in PBEsol, 570 eV in LAK and 480 eV in PBEsol+SOC. The conductance per area, G, is averaged over the electrons' energies at 300 K, with the atoms at rest, and is summed over 1,023 inequivalent k-points in r²SCAN, which the program refined. With G₁ and G₂ the perfect crystals' ballistic conductances, the specific resistance is 1/G − (1/G₁ + 1/G₂)/2, a formula that takes the arriving electrons' directions to be randomised. 1 fΩ m² is 10⁻¹⁵ Ω m². In r²SCAN, PBEsol, LAK and PBEsol+SOC we left out the program's second self-consistent run, at 300 K and on refined k-points.", "structure_found_by": "The clean boundary is flat, ordered and at 0 K. 649 trials on interatomic potentials, ranked by the learned potential PET-MAD, proposed its forms, at the crystal's own composition. r²SCAN relaxed the best in a periodic bicrystal, whose boundaries are about 15 Å apart, and this is the lowest that ended soundly, or the simplest that ties with it. It was then set between two perfect crystals at r²SCAN's lattice, which were held at the offset of that bicrystal's grains, and r²SCAN relaxed the 22 Å between them again, in a slab with about 7 Å or more of each.", "tests": "On 15 ordered grain boundaries in 11 conductors, 25 Å of each crystal in the slab changed the resistance by at most 0.5%. Relaxing a region about 10 Å thicker around each of those boundaries changed its resistance by at most 2%. As a second code, SIESTA with TBtrans repeated 200 of our smaller ordered boundaries in PBEsol, on the same structures and by the same formula. Of those, 95 had a guest, and 183 were drawn at random. It gave no result on 2 more. Our DFT code's whole resistance differed from SIESTA's by a median 1.3%, and by at most 20%.", "lab_check": "We found no usable measurement of the resistance of a boundary or fault in such a compound. On elemental metals' clean boundaries this method missed its lab check, as in earlier studies, since real polycrystals resisted up to several times as much.", "doubts": ["Some of these results are doubtful; see the notes after them."], "results": {"r²SCAN": {"specific_resistance_fOhm_m2": 38.7, "conductance_per_fOhm_m2": 0.01446, "perfect_crystal's_ballistic_conductance_per_fOhm_m2": 0.0329, "percent_of_channels_reflected": 56.0, "program's_estimate_of_the_k_sum's_error_in_the_conductance_percent": 1.0}, "PBEsol": {"specific_resistance_fOhm_m2": 45.7, "conductance_per_fOhm_m2": 0.01451, "perfect_crystal's_ballistic_conductance_per_fOhm_m2": 0.0432, "percent_of_channels_reflected": 66.4, "program's_estimate_of_the_k_sum's_error_in_the_conductance_percent": 0.8}, "LAK": {"specific_resistance_fOhm_m2": 41.1, "conductance_per_fOhm_m2": 0.01281, "perfect_crystal's_ballistic_conductance_per_fOhm_m2": 0.0271, "percent_of_channels_reflected": 52.7, "program's_estimate_of_the_k_sum's_error_in_the_conductance_percent": 1.0}, "PBEsol+SOC": {"specific_resistance_fOhm_m2": 272, "conductance_per_fOhm_m2": 0.00302, "perfect_crystal's_ballistic_conductance_per_fOhm_m2": 0.0169, "percent_of_channels_reflected": 82.1, "program's_estimate_of_the_k_sum's_error_in_the_conductance_percent": 1.0}}, "range_across_methods_as_percent_of_their_mean": 234.7, "resistivity_that_one_such_boundary_across_a_line_every_10_nm_would_add_uOhm_cm": {"r²SCAN": 387, "PBEsol": 457, "LAK": 411, "PBEsol+SOC": 2720}, "copper_calculated_likewise": {"boundary": "Σ5 (210)[001] symmetric tilt boundary", "specific_resistance_fOhm_m2": {"r²SCAN": 0.142, "PBEsol": 0.14, "LAK": 0.146}, "this_boundary's_over_that": {"r²SCAN": 270, "PBEsol": 330, "LAK": 280}}, "the_boundary": {"about": "In r²SCAN, for the clean boundary in the periodic bicrystal. A bond joins unlike atoms within 2.78 Å. An atom is disturbed if its neighbours lie, as a root mean square, over a tenth of the shortest bond from their places in either grain.", "lattice_constants_A": [2.937, 2.937, 2.885], "energy_J_m2": 2.446, "excess_volume_A3_per_A2": 0.28, "repeat's_area_A2": 16.5, "the_boundary's_plane_is": "no mirror or glide plane", "disturbed_atoms_per_nm2": 42.5, "net_bonds_missing_per_nm2": 12.1, "shortest_distances_A": {"bicrystal": {"N–N": 2.8, "N–Ta": 2.11, "Ta–Ta": 2.73}, "bulk": {"N–N": 2.88, "N–Ta": 2.23, "Ta–Ta": 2.88}}}, "its_electrons": {"method": "r²SCAN", "percent_reflected_at_0.15_eV_below_the_Fermi_level_at_it_and_0.15_eV_above": [47, 56, 72], "least_and_most_Bader_charge_e": {"between_the_crystals": {"N": [-1.67, -1.64], "Ta": [1.61, 1.71]}, "in_the_lower_crystal": {"Ta": 1.66, "N": -1.66}}}, "structure": {"repeat_in_the_plane_A": [[2.5431, 3.2369, 0.0], [-2.5431, 3.2369, 0.0]], "lower_crystal": {"fills_the_heights_below_A": 3.739, "vectors_A": [[2.5431, 3.2369, 0.0], [-2.5431, 3.2369, 0.0], [0.0, -2.5709, 1.3085]], "atoms_A": [["Ta", 1.521, 3.237, 7.338], ["N", 2.368, 2.617, 9.3]]}, "atoms_between_A": [["N", -0.175, 3.191, 4.067], ["Ta", -1.023, 5.143, 4.722], ["N", -0.175, 0.62, 5.376], ["Ta", -1.023, 2.572, 6.03], ["N", -0.175, 4.524, 6.684], ["Ta", 1.52, 3.238, 7.339], ["N", -0.176, 1.952, 7.993], ["Ta", -1.024, 3.904, 8.648], ["N", -0.176, 5.859, 9.302], ["Ta", -1.024, 1.334, 9.957], ["N", -0.18, 3.288, 10.607], ["Ta", 1.52, 1.994, 11.264], ["N", -0.186, 0.717, 11.929], ["Ta", -1.033, 2.674, 12.597], ["N", -0.187, 4.671, 13.153], ["Ta", 1.461, 3.331, 13.844], ["N", 0.0, 2.057, 14.675], ["Ta", -1.461, 3.331, 15.507], ["N", 0.187, 4.671, 16.198], ["Ta", 1.033, 2.674, 16.753], ["N", 0.186, 0.717, 17.422], ["Ta", -1.52, 1.994, 18.086], ["N", 0.18, 3.288, 18.744], ["Ta", 1.024, 1.334, 19.393], ["N", 0.176, 5.859, 20.049], ["Ta", 1.024, 3.904, 20.703], ["N", 0.176, 1.952, 21.357], ["Ta", -1.52, 3.238, 22.011], ["N", 0.175, 4.524, 22.666], ["Ta", 1.023, 2.572, 23.32], ["N", 0.175, 0.62, 23.974], ["Ta", 1.023, 5.143, 24.628], ["N", 0.175, 3.191, 25.283]], "upper_crystal": {"fills_the_heights_above_A": 25.611, "vectors_A": [[-2.5431, -3.2369, 0.0], [2.5431, -3.2369, 0.0], [0.0, 2.5709, 1.3085]], "atoms_A": [["Ta", -1.521, 3.237, 22.013], ["N", -2.368, 3.856, 23.976]]}}, "notes_on_the_results": {"doubts": ["In r²SCAN, PBEsol, LAK and PBEsol+SOC: a crystal has few channels. ", "In PBEsol+SOC: the program warned of cutoff below recommended."]}, "run_times": ["r²SCAN relaxation between two leads, in our DFT code (55 atoms): 207 s on 32 vCPUs (Intel Xeon).", "r²SCAN transmission in our DFT code (109 atoms): 1,670 s on 32 vCPUs (AMD EPYC).", "PBEsol transmission in our DFT code (109 atoms): 1,120 s on 32 vCPUs (AMD EPYC).", "LAK transmission in our DFT code (109 atoms): 1,268 s on 32 vCPUs (AMD EPYC).", "PBEsol+SOC transmission in our DFT code (109 atoms): 522 s on one H100."]}